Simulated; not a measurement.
{"formula": "TaMo5", "space_group": "Cmmm", "property": "optical response and colour of a metal", "method": {"name": "r²SCAN", "program": "dft", "known_error": "In our tests on 21 metals, its reflectance near 633 nm missed the measured one by 4 percentage points in the median, but by 19 to 28 in copper, TiN and AuAl₂, and in an earlier test by 38 in VN."}, "notes": ["The spectrum is that of independent particles, without local fields or spin–orbit coupling. The free electrons' damping isn't calculated, but taken as 0.1 eV. The transitions between bands are smeared by 0.1 eV, and their lifetimes, which would smooth peaks and dips, are left out.", "A reflectance is a flat surface's at normal incidence, and the colour is that of its mirror reflection in daylight. They and ε are means over polarisations. The film is free-standing and has that mean ε, and the sunlight is AM1.5G. The sphere is far smaller than the wavelength, and a value for a range is a mean over photon energy.", "The lowest plasmon is taken as the first energy at which ε₁ rises through zero with an ε₂ under 2, or under 5 if that zero is sharp. The strongest peak of energy loss can lie far higher. Over 8 eV ε₁ often grazes zero, so the plasmon can be many eV wide, and another zero could have counted. Its energy hasn't been tested against measurement."], "structure": {"cell": {"a": 4.484, "b": 9.523, "c": 4.487}, "sites": [["Ta", "2a", 0, 0, 0], ["Mo", "2c", 0.5, 0, 0.5], ["Mo", "4i", 0, 0.331, 0], ["Mo", "4j", 0, 0.1682, 0.5]], "relaxed_in": "r²SCAN", "starting_structure": "a calculated one from the Alexandria database"}, "values": {"unscreened_plasma_energy_of_free_electrons_eV": 7.06, "least_unscreened_plasma_energy_over_polarisations_eV": 6.97, "polarisation_of_plasmon_and_onset": "none, as they are those of the mean ε", "lowest_plasmon_eV": 11.07, "interband_onset_eV": null, "reflectance_percent": {"450 nm": 60, "550 nm": 58, "633 nm": 60, "650 nm": 61}, "permittivity_at_633_nm": {"ε1": -0.88, "ε2": 29}, "interband_ε2": {"0.5 eV": 53, "0.75 eV": 27, "1 eV": 29, "1.25 eV": 33, "1.5 eV": 33, "2 eV": 28, "3 eV": 23, "5 eV": 20}, "plasmonic_quality_−ε1/ε2_at_633_nm": 0.03, "colour_CIELAB": {"L*": 81, "a*": 1, "b*": -1, "C*": 2}, "sunlight_absorbed_by_an_opaque_piece_percent": 34, "daylight_through_a_10_nm_film_percent": 15, "width_of_hyperbolic_range_eV": 0.0, "absorption_of_a_small_sphere_in_water_um2_per_um3": {"400 to 700 nm": 9.4, "700 to 1350 nm": 4.0}, "mean_interband_ε2_from_800_to_2500_nm": 32}, "ground_state": {"method": "r²SCAN", "program": "dft", "energy_above_hull_meV_per_atom": 7, "magnetic_order": "none"}, "notes_on_the_results": {"notes": ["The free electrons' plasma energy is 7.06 eV (7.2 along a, 7.0 along b and 7.0 along c). The mean ε₁ first rises through zero at 2.02 eV, but with an ε₂ of 28 that is too damped to count as a plasmon. The lowest zero that is sharp, or has little loss, is the plasmon at 11.07 eV.", "Up to 8 eV, the mean ε₂ of the transitions between bands has a local peak of 34 at 1.4 eV. It is already over 1 at 0.3 eV, the lowest energy that is looked at, so no onset is given. A clear window, in which it stays under 1 just above the plasmon, is looked for only where the plasmon lies under 5 eV.", "The absorption of a small sphere of it in water has no strong, clear peak between 0.5 and 5 eV, but rises to 24 μm² per μm³ by 5 eV. The sphere's plasmon needs ε₁ near −3.5 and a small ε₂.", "From 3.95 eV to 4.29 eV, ε₁ is negative for one polarisation and positive for another, and that is the widest of several such stretches. But to count as hyperbolic it has to be larger in size than ε₂ in both, and no such range is 0.05 eV wide. Within that stretch it comes nearest at 4.12 eV, where ε is 0.17 + 21i along a, −1.3 + 22i along b and 0.89 + 21i along c.", "The remaining notes are on the crystal's structure and ground state.", "Another structure of this formula, one from Alexandria in space group C2/m, lies 6 meV per atom below the crystal."]}, "run_times": {"this_property": ["r²SCAN single point with independent-particle optics (6 atoms, 640 k-points, 320-point k-mesh for the optics, 104 bands, k·p interpolation between the k-points): 1.8 min on 4 vCPUs (Intel Xeon)."]}}